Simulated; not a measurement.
{"formula": "Fe3Ni4Ir", "space_group": "C2/m", "property": "magnetic moments under pressure", "method": {"name": "r²SCAN, from cells of slightly less and more volume with the shape and atoms relaxed, at 0 K", "program": "dft", "known_error": "In our tests of r²SCAN on three strongly magnetic metals, the net moment's fall with pressure was within 12% of the measured one in two of them, but three times too small in YFe₂, and in 29 crystals whose d ln m/d ln V was 1 or more, another meta-GGA found no magnetic order in half, and typically differed by a factor of two in the rest."}, "notes": ["The values leave out spin–orbit coupling.", "The remaining notes are on the crystal's structure and ground state.", "r²SCAN puts the magnetic metals Cr, Fe and Co too low in energy beside many of their compounds, so one that has been made can seem unstable, most of all where that element is among its competing phases.", "The magnetic orders were compared without spin–orbit coupling, which is strong on Ir, and can change which is lowest.", "r²SCAN can give a metal moments that are too large, or that the real one lacks, and can choose the wrong order."], "structure": {"cell": {"a": 8.079, "b": 3.586, "c": 7.158, "beta": 116.43}, "sites": [["Fe", "2a", 0, 0, 0], ["Fe", "4i", 0.4968, 0, 0.2451], ["Ni", "4i", 0.2471, 0, 0.372], ["Ni", "4i", 0.2532, 0, 0.8774], ["Ir", "2c", 0, 0, 0.5]], "relaxed_in": "r²SCAN", "starting_structure": "a calculated one from the Alexandria database"}, "values": {"log_moment_slope_with_log_volume": 0.52, "hydrostatic_bulk_modulus_GPa": 215}, "ground_state": {"method": "r²SCAN", "program": "dft", "energy_above_hull_meV_per_atom": 42, "magnetic_order": "ferromagnetic"}, "notes_on_the_results": {"notes": ["With 2% less and more volume (steps of 0.02 in ln V), and the shape and atoms relaxed, in the same magnetic order, the pressure changes by +4.50 and −4.08 GPa, which is a bulk modulus of 215 GPa. Each 1% of volume changes a by 0.31%, b by 0.36% and c by 0.35%, and the angles too.", "The integral of the spin density's size, which is 1.78 μB per atom, changes by −1.03% when squeezed and by +1.04% when stretched, so d ln m/d ln V is 0.52. The net moment changes by −0.101 and +0.103 μB per formula unit."]}, "run_times": {"this_property": ["r²SCAN relaxation in a fixed cell, 7 runs (8 atoms, 960 k-points, spin-polarised): from 22 s (1 step) to 44 s (3 steps) on 16 vCPUs (AMD EPYC), summing to 3.8 min."]}}